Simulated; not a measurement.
{"formula": "MgTi4(PO4)6", "space_group": "R-3", "property": "effective masses", "method": {"name": "r²SCAN without spin–orbit coupling or phonons, as the bare bands' conductivity masses, averaged over each edge's carriers at 300 K", "program": "The DFT code and BoltzTraP2 26.3.1"}, "notes": ["A carrier's mass is the harmonic mean over directions.", "The distance to the next band is the least at one k-point, among the states within 0.1 eV of the edge.", "A density-of-states mass gives the effective density of states at 300 K, and can lie under the conductivity mass where a band isn't parabolic.", "Coordinates of k are in the reciprocal axes of the conventional cell.", "The remaining notes are on the crystal's structure and ground state.", "In a wide-gap oxide of Ti, V, Nb, Ta, Mo or W, the gap in r²SCAN is typically 0 to 15% below the measured edge of absorption, by our tests."], "caution": "Some of these results are doubtful; see the notes after them.", "structure": {"cell": {"a": 8.577, "c": 20.561}, "sites": [["Mg", "3a", 0, 0, 0], ["Ti", "6c", 0, 0, 0.146], ["Ti", "6c", 0, 0, 0.3687], ["P", "18f", 0.008, 0.2925, 0.7461], ["O", "18f", 0.0124, 0.1922, 0.8081], ["O", "18f", 0.0091, 0.1904, 0.6865], ["O", "18f", 0.0218, 0.1964, 0.4191], ["O", "18f", 0.0276, 0.8433, 0.9241]], "relaxed_in": "r²SCAN", "starting_structure": "a calculated one from the Materials Project"}, "values": {"electron_mass_mₑ": 28, "electron_masses_by_direction_mₑ": {"in the ab plane": 25, "along c": 35}, "electron_density_of_states_mass_mₑ": 17, "effective_density_of_conduction_states_at_300_K_per_cm3": 1.7e+21, "conduction_bottom_at": "near k = (0, 0, 0.53)", "distance_to_the_next_conduction_band_eV": 0.01, "hole_mass_mₑ": 2.2, "hole_masses_by_direction_mₑ": {"in the ab plane": 1.5, "along c": 20}, "hole_density_of_states_mass_mₑ": 2.9, "effective_density_of_valence_states_at_300_K_per_cm3": 1.2e+20, "valence_top_at": "Γ", "distance_to_the_next_valence_band_eV": 0.13}, "ground_state": {"method": "r²SCAN", "program": "dft", "energy_above_hull_meV_per_atom": 0, "magnetic_order": "none"}, "notes_on_the_results": {"notes": ["The conduction band comes within 0.02 eV of its bottom at Γ too."], "on_the_method": {"known_error": "We have no test on bands as narrow as its electrons', whose masses depend strongly on the functional, and whose real carriers often hop as small polarons, while in our tests the holes' masses of nine semiconductors were 13% off HSE06's."}}, "run_times": {"this_property": ["r²SCAN single point with band energies, 5 runs (35 atoms, 3×3×3 k-mesh): from 10 s (bands at 23 k-points) to 94 s (bands at 320 k-points) on 16 vCPUs, summing to 3.6 min.", "r²SCAN single point with band energies (35 atoms, 3×3×3 k-mesh, bands at 1 k-point): 17 s on 4 vCPUs (AMD EPYC).", "BoltzTraP2, band interpolation and Boltzmann transport (35 atoms, 12 bands, 246 irreducible k-points): 5 s on 4 vCPUs (Intel Xeon).", "Together these used 60 vCPU-minutes."]}}